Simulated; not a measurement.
{"formula": "InSnMoO6", "space_group": "P4_2nm", "property": "band gap", "method": {"name": "HSE06, without phonons or spin–orbit coupling", "program": "dft", "known_error": "In our one test on a magnet of a 4d or 5d metal HSE06's gap was about 2 eV wider than the measured one, and in 44 magnetic insulators of 3d metals it missed by 0.7 eV on average."}, "notes": ["Those differ slightly, which adds to the error of any difference between the runs, and can by itself fail a check.", "HSE06's band edges were sought on its k-mesh, at points where the ground state's bands lie at or near their edges, and where its own levels pointed to a narrower gap. So a place that symmetry doesn't fix is usually taken from those bands, and is only rough.", "Spin–orbit coupling, which is left out, may change this gap.", "An atomic sphere holds only a third to three quarters of a 4d or 5d ion's spin.", "Coordinates of k are in the reciprocal axes of the conventional cell.", "The remaining notes are on the crystal's structure and ground state.", "The gap in r²SCAN+U may be too narrow, but a U on Mo or W can also open a gap in a crystal that is really a metal.", "r²SCAN+U can choose the wrong magnetic order, or give one to a crystal that really has none.", "A U can give moments to a compound with one d electron that really has none, as it does the metal SrVO₃, and VO₂, whose ions really pair."], "caution": "Some of these results are doubtful; see the notes after them.", "structure": {"cell": {"a": 4.729, "c": 9.691}, "sites": [["In", "2a", 0, 0, 0], ["Sn", "2a", 0, 0, 0.3337], ["Mo", "2a", 0, 0, 0.666], ["O", "4c", 0.1852, 0.1852, 0.5061], ["O", "4c", 0.1961, 0.1961, 0.8237], ["O", "4c", 0.2116, 0.2116, 0.1742]], "relaxed_in": "r²SCAN+U (U = 2.7 eV on Mo)", "starting_structure": "a calculated one from the Alexandria database"}, "values": {"band_gap_eV": 2.29, "gap_type": "indirect", "valence_top_at": "near k = (0.3, 0.23, 0)", "conduction_bottom_at": "near k = (0.35, 0.35, 0)", "least_direct_gap_eV": 2.33, "least_direct_gap_at": "near k = (0.31, 0.31, 0)", "band_gap_with_spin_orbit_eV": null, "sizes_of_the_largest_moments_within_atomic_spheres_μB": {"Mo": 0.53}}, "ground_state": {"method": "r²SCAN+U", "program": "dft", "energy_above_hull_meV_per_atom": 18, "band_gap_eV": 1.94, "band_gap_with_spin_orbit_eV": 1.94, "magnetic_order": "antiferromagnetic"}, "notes_on_the_results": {"notes": ["At their nearest, the two edges' k-points lie 0.17 Å⁻¹ apart.", "HSE06 can hold up moments and open a false gap in a compound of a 4d or 5d metal that is really a metal, as many ruthenates and molybdates are.", "HSE06 with spin–orbit coupling isn't set up here for magnets. The change that the coupling makes in r²SCAN+U would leave a gap of 2.29 eV, but what it does to this partly filled shell there needn't hold in HSE06."]}, "run_times": {"this_property": ["HSE06 single point with band energies (18 atoms, 75 k-points, bands at 8 k-points, spin-polarised): 92 s on 16 vCPUs (AMD EPYC).", "PBEsol+U single point, 2 runs (18 atoms, 18 k-points, spin-polarised): 15 to 16 s each on 4 vCPUs (AMD EPYC).", "PBEsol+U search for the lowest filling of the orbitals (18 atoms, 18 k-points, spin-polarised, light settings): 71 s on 4 vCPUs (AMD EPYC).", "HSE06 single point with band energies (18 atoms, 75 k-points, bands at 11 k-points, spin-polarised): 8.0 min on 16 vCPUs (AMD EPYC).", "Together these used 2.7 vCPU-hours."]}}